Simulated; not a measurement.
{"material": "amorphous Ga₂O₃", "defect": "Li in place of Ga", "method": "These results are calculated by density functional theory, in the hybrid HSE06 unless a key names another functional. The film is modelled by 6 periodic cells, with no surface, which were chosen from 8 for a low energy and a wide gap. First the learned potential PET-MAD-S 1.6 quenched them from the melt at about 50 K/ps, with springs to keep hot anions from pairing. r²SCAN then aged each by keeping whichever of over 100 local disturbances lowered it, and r²SCAN+rVV10 relaxed it to zero stress. Plain r²SCAN then relaxed its atoms once more. Each site is a random Ga atom of a cell. The film only relaxes about the defect, and isn't melted or annealed with it, so an impurity that was there during growth may be bonded otherwise. Our plane-wave PAW DFT code relaxed each charge at fixed volume and spin, first in r²SCAN (500 eV) from distorted starts and from the neighbouring charges' structures, and then in HSE06 (450 eV) from the best of those, at the k-point (¼, ¼, ¼), with Γ too for the band edges. Spin–orbit coupling and zero-point motion are left out. Charged cells have Kumagai and Oba's correction, and vertical levels that of Gake et al., both in our own code, with the film's dielectric constants from perturbation theory in r²SCAN, at Γ in one to three of its cells.", "known_error": "In our tests, mostly on vacancies, H and main-group guests in oxides and nitrides, a site's thermodynamic level in HSE06 moved by 0.05 eV in VASP at the same structures (root mean square), by 0.2 in a cell four times as large, and by 0.2 with 60% more starts, which moved a mean of six sites by 0.1. Most hardly moved, and a few by 1 eV or more. Those starts moved HSE06's vertical levels by 0.4 eV, and formation energies in both HSE06 and r²SCAN by 0.2, apart from two sites in Si₃N₄. Where we compared them, HSE06's gaps of such cells lay from about 1.5 eV under measured ones (SiO₂ and AlN) to about 1 over (Nb₂O₅), so whether a level near an edge is in a real film's gap isn't settled.", "check_against_measurements": "In HSE06, eleven vertical levels in amorphous oxides were 0.9 eV from measured absorption, photoemission and detrapping energies (root mean square), which misses our bar of 0.6, though an absorption also has the attraction that these leave out. The error in a change was 1.2 eV, against 2.1 for predicting none. HSE06's thermodynamic levels in two silicate glasses failed against redox potentials in melts: under 80% of pairs were in order, and changes were worse than predicting none. A melt compensates each charge and these cells don't, and the errors follow the defect's charge, by about 1 eV for each unit.", "definitions": "A level is the Fermi level at which two relaxed charges are equal in energy, whatever barrier lies between them. A vertical level keeps the atoms of its first charge, and has no attraction between electron and hole. Each method's edges are its own highest filled and lowest empty levels of the same cell with nothing added. They can be tail states, and they and the film's own traps can lie on the miscoordinated atoms that a fast quench leaves. U is the level at which a charge gains an electron less that at which it loses one. It is given only at sites where every carrier is on or beside the defect, and the spin on the Li changes in both steps with no bond between anions made or broken, so its mean needn't be the difference of the mean levels. A carrier counts as spread if under about half of it lies in a sphere of 15 atoms' volume. So small a cell can't hold a shallow, hydrogen-like state. A state with no unpaired electron is spin-restricted. Each method has its own state of each charge, which is the lowest that it found, except that one with a spread carrier has to be 0.7 eV lower to count, and one with a carrier trapped elsewhere 0.5 eV. Charges that weren't tried can be lower, as the film itself can trap further carriers. A bond is any contact within 0.45 Å of the covalent radii's sum that no third atom bridges at over 80°. Formation energies have the Fermi level at the method's own valence edge, and exchange atoms with bcc Li and α-Ga. They leave out what the glass itself gained, where undoing the defect shows a gain. If the Li held all the change, its formal valence would be the charge plus 3. An atom's spin or share is that in its Voronoi cell.", "charges_tried": ["0", "−1", "−2"], "site": "5 of 6", "place_angstrom": [8.01, 6.52, 3.33], "bonds_of_the_Ga_that_was_there_in_r2scan": "O at 1.82, O at 1.84, O at 1.86, O at 1.88 Å", "the_host_cells_atoms_by_number_of_bonds_in_r2scan": {"Ga": {"4": 17, "5": 22, "6": 3}, "O": {"2": 1, "3": 54, "4": 8}}, "structure_before_relaxing_made_from_the_r2scan_host": {"lattice_angstrom": [[10.882, 0.037, -0.084], [0.038, 10.499, -0.013], [-0.081, -0.012, 10.532]], "positions_angstrom": {"Ga1": [6.39, 2.27, 8.42], "Ga2": [7.03, 3.82, 4.78], "Ga3": [2.25, 4.35, 4.91], "Ga4": [0.13, 8.71, 8.74], "Ga5": [3.5, 2.39, 10.21], "Ga6": [4.71, 9.32, 2.86], "Ga7": [4.74, 5.57, 3.38], "Ga8": [6.81, 8.85, 5.44], "Ga9": [7.49, 9.39, 2.06], "Ga10": [9.65, 9.71, 4.56], "Ga11": [5.75, 0.45, 0.28], "Ga12": [3.3, 2.16, 6.96], "Ga13": [8.71, 1.4, 6.09], "Ga14": [9.72, 4.22, 1.78], "Ga15": [6.18, 3.78, 1.15], "Ga16": [10.08, 4.19, 5.67], "Ga17": [5.25, 7.58, 8.38], "Ga18": [0.63, 6.13, 3.08], "Ga19": [3.73, 9.44, 6.24], "Ga20": [4.33, 2.37, 3.46], "Ga21": [3.18, 7.29, 1.44], "Ga22": [5.77, 1.2, 5.47], "Ga23": [9.52, 2.74, 8.77], "Ga24": [3.07, 5.84, 9.56], "Ga25": [6.02, 7.25, 0.77], "Ga26": [4.87, 4.76, 6.8], "Ga27": [2.9, 10.19, 8.76], "Ga28": [0.58, 1.2, -0.06], "Ga29": [8.49, 0.08, 9.2], "Ga30": [8.65, 1.69, 1.49], "Ga31": [2.4, 0.4, 1.94], "Ga32": [0.32, 1.85, 3.88], "Ga33": [8.45, 7.88, 9.49], "Ga34": [7.88, 5.08, 9.71], "Ga35": [0.38, 5.89, -0.16], "Ga36": [10.35, 8.97, 1.28], "Ga37": [7.83, 6.4, 6.58], "Ga38": [0.29, 7.05, 6.09], "Ga39": [1.63, 9.01, 3.83], "Ga40": [1.24, 3.59, 8.26], "Ga41": [2.48, 4.13, 1.76], "O42": [3.3, 8.77, 4.62], "O43": [4.2, 0.75, 2.54], "O44": [6.68, 0.57, 9.2], "O45": [1.09, 10.23, 9.18], "O46": [3.31, 4.25, 0.1], "O47": [1.93, 6.86, 0.17], "O48": [5.47, 10.03, 6.07], "O49": [6.59, 7.87, 9.62], "O50": [7.78, 3.4, 8.97], "O51": [6.71, 4.86, 6.34], "O52": [6.95, 1.89, 6.66], "O53": [4.81, 3.92, 2.36], "O54": [4.06, 1.87, 5.28], "O55": [8.02, 7.46, 4.92], "O56": [10.19, 2.4, 2.28], "O57": [9.59, 5.05, 0.06], "O58": [0.23, 2.86, 9.76], "O59": [0.67, 10.34, 1.18], "O60": [6.36, 7.61, 6.83], "O61": [7.96, 3.42, 1.56], "O62": [9.43, 1.32, -0.16], "O63": [10.18, 0.94, 4.99], "O64": [4.86, 3.08, 7.71], "O65": [0.5, 3.53, 4.64], "O66": [2.97, 9.03, 2.12], "O67": [3.84, 8.72, 7.99], "O68": [7.64, 7.46, 1.82], "O69": [0.21, 8.63, 5.06], "O70": [11.5, 7.93, 2.47], "O71": [10.33, 7.66, 10.18], "O72": [4.34, 5.92, 8.11], "O73": [3.88, 0.43, 10.1], "O74": [8.68, 3.15, 5.12], "O75": [9.2, 9.07, 8.25], "O76": [1.01, 7.71, 7.57], "O77": [4.12, 4.98, 5.07], "O78": [0.69, 4.83, 1.65], "O79": [2.37, 3.75, 6.66], "O80": [9.24, 1.18, 7.84], "O81": [6.21, 2.33, 4.04], "O82": [9.22, -0.9, 2.78], "O83": [6.7, 5.23, 3.6], "O84": [2.81, 5.82, 2.65], "O85": [6.5, 5.37, 0.25], "O86": [10.45, 3.56, 7.34], "O87": [1.27, 6.02, 4.84], "O88": [5.7, 9.27, 1.15], "O89": [4.94, 7.18, 2.47], "O90": [2.6, 3.2, 3.38], "O91": [2.5, 2.25, 8.68], "O92": [1.51, 0.41, 3.61], "O93": [8.66, 9.34, 0.27], "O94": [6.35, 9.35, 3.68], "O95": [9.68, 5.94, 6.08], "O96": [2.8, 0.35, 7.02], "O97": [7.14, 0.73, 1.64], "O98": [4.34, 7.11, -0.1], "O99": [8.36, 6.29, 8.43], "O100": [9.62, 5.59, 3.08], "O101": [5.41, 2.44, 10.53], "O102": [2.17, 1.97, 0.94], "O103": [1.34, 5.28, 8.9], "O104": [8.18, 10.11, 5.59], "Li105": [8.01, 6.52, 3.33]}}, "gap_in_hse06_ev": 3.75, "gap_in_r2scan_ev": 2.52, "levels": [{"charges": "0/−1", "above_valence_edge_in_hse06_ev": 2.24, "below_conduction_edge_in_hse06_ev": 1.51, "above_valence_edge_in_r2scan_ev": 1.12, "notes_on_hse06": ["Here the spin changes on the atoms beside the Li, and hardly on the Li itself."]}, {"charges": "−1/−2", "above_valence_edge_in_hse06_ev": 1.6, "below_conduction_edge_in_hse06_ev": 2.15, "above_valence_edge_in_r2scan_ev": 0.83, "notes_on_hse06": ["Here the spin changes on the atoms beside the Li, and hardly on the Li itself."]}, {"charges": "0/−2", "above_valence_edge_in_hse06_ev": 1.92, "below_conduction_edge_in_hse06_ev": 1.83, "above_valence_edge_in_r2scan_ev": 0.97}], "vertical_levels": [{"from_charge": "−1", "to_charge": "−2", "above_valence_edge_in_hse06_ev": 3.7, "below_conduction_edge_in_hse06_ev": 0.06}], "states_in_hse06": [{"charge": "0", "unpaired_electrons": 0, "carriers": "on or beside the defect", "lowest_of_the_charges_tried_at_fermi_levels": "below 1.92 eV", "formation_energy_in_r2scan_ev": 3.22, "bonds_of_the_added_Li": "O at 1.89, O at 1.97, O at 2.06, O at 2.10 Å", "new_bonds_between_anions": ["O68–O93 at 1.43 Å"], "other_minima": [{"uncorrected_energy_over_this_in_hse06_ev": 1.18, "unpaired_electrons": 2, "carriers": "some away from the defect"}], "unpaired_electrons_tried_in_either_method": [0, 2], "starts": {"HSE06": 3, "r²SCAN": 25}, "largest_force_ev_per_angstrom": 0.038, "relaxed_positions_of_atoms_that_moved_over_0.15_angstrom": {"Ga6": [4.55, 9.37, 2.92], "Ga7": [4.92, 5.56, 3.43], "Ga8": [6.74, 8.89, 5.58], "Ga9": [7.3, 9.49, 2.37], "Ga10": [9.41, 9.49, 4.64], "Ga13": [8.7, 1.49, 5.91], "Ga16": [10.12, 4.3, 5.38], "Ga23": [9.52, 2.87, 8.45], "Ga28": [0.48, 1.08, -0.11], "Ga29": [8.42, 0.22, 8.88], "Ga32": [0.23, 1.72, 3.85], "Ga36": [10.39, 8.8, 1.44], "O55": [8.21, 7.82, 5.11], "O58": [0.07, 2.71, 9.63], "O61": [7.99, 3.37, 1.41], "O62": [9.39, 0.83, -0.15], "O63": [10.1, 0.79, 4.9], "O65": [0.57, 3.36, 4.6], "O68": [7.6, 7.62, 1.83], "O75": [9.13, 9.09, 8.42], "O80": [9.3, 1.23, 7.66], "O86": [10.5, 3.67, 7.15], "O87": [1.22, 5.89, 4.93], "O93": [8.71, 7.74, 0.94], "O94": [6.15, 9.27, 3.8], "O100": [9.79, 5.38, 3.24], "O102": [2.09, 1.83, 0.83], "O104": [7.93, 10.35, 5.45], "Li105": [8.2, 6.52, 3.51]}}, {"charge": "−1", "unpaired_electrons": 1, "carriers": "on or beside the defect", "formation_energy_in_r2scan_ev": 4.34, "correction_included_in_hse06_ev": 0.31, "bonds_of_the_added_Li": "O at 1.89, O at 1.95, O at 2.05, O at 2.07 Å", "atoms_with_most_spin": [{"atom": "O68", "spin": 0.72, "from_the_added_atom_angstrom": 2.1, "bonds": "Ga at 1.95, Ga at 1.98, Li at 2.05 Å"}, {"atom": "O93", "spin": 0.27, "from_the_added_atom_angstrom": 3.9, "bonds": "Ga at 1.90, Ga at 1.93, Ga at 2.03 Å"}], "other_minima": [{"uncorrected_energy_over_this_in_hse06_ev": 0.33, "unpaired_electrons": 1}, {"uncorrected_energy_over_this_in_hse06_ev": 0.76, "unpaired_electrons": 1}], "unpaired_electrons_tried_in_either_method": [1], "starts": {"HSE06": 3, "r²SCAN": 10}, "largest_force_ev_per_angstrom": 0.025, "relaxed_positions_of_atoms_that_moved_over_0.15_angstrom": {"Ga7": [4.99, 5.57, 3.45], "Ga10": [9.38, 9.47, 4.72], "Ga13": [8.7, 1.49, 5.97], "Ga16": [10.15, 4.29, 5.42], "Ga23": [9.55, 2.87, 8.53], "Ga29": [8.49, 0.2, 8.98], "Ga32": [0.2, 1.71, 3.9], "Ga36": [10.31, 8.92, 1.42], "Ga39": [1.49, 9.01, 3.95], "O42": [3.15, 8.73, 4.67], "O55": [8.22, 7.82, 5.15], "O58": [0.15, 2.76, 9.65], "O62": [9.42, 1.06, -0.15], "O63": [10.1, 0.77, 4.99], "O65": [0.59, 3.35, 4.64], "O80": [9.3, 1.26, 7.71], "O82": [9.15, -0.95, 2.9], "O83": [6.81, 5.35, 3.72], "O84": [2.68, 5.89, 2.71], "O86": [10.51, 3.66, 7.18], "O87": [1.21, 5.89, 4.94], "O89": [4.92, 7.07, 2.36], "O93": [8.59, 9.0, 0.54], "O94": [6.23, 9.22, 3.68], "O100": [9.81, 5.39, 3.25], "O102": [2.12, 1.84, 0.86], "O104": [7.89, 10.37, 5.48], "Li105": [8.26, 6.54, 3.52]}}, {"charge": "−2", "unpaired_electrons": 0, "lowest_of_the_charges_tried_at_fermi_levels": "above 1.92 eV", "formation_energy_in_r2scan_ev": 5.16, "correction_included_in_hse06_ev": 0.88, "bonds_of_the_added_Li": "O at 1.89, O at 1.95, O at 1.97, O at 2.31 Å", "unpaired_electrons_tried_in_either_method": [0], "starts": {"HSE06": 2, "r²SCAN": 8}, "largest_force_ev_per_angstrom": 0.02, "relaxed_positions_of_atoms_that_moved_over_0.15_angstrom": {"Ga6": [4.76, 9.47, 2.66], "Ga7": [4.98, 5.59, 3.47], "Ga8": [6.64, 8.81, 5.38], "Ga9": [7.49, 9.25, 1.93], "Ga10": [9.28, 9.44, 4.64], "Ga19": [3.57, 9.44, 6.21], "Ga22": [5.92, 1.12, 5.4], "Ga32": [0.16, 1.71, 3.94], "Ga39": [1.41, 9.01, 3.99], "O42": [2.96, 8.57, 4.8], "O48": [5.28, 10.0, 5.88], "O55": [8.2, 7.82, 5.14], "O60": [6.2, 7.54, 6.74], "O63": [10.04, 0.72, 4.97], "O65": [0.55, 3.34, 4.7], "O68": [7.66, 7.41, 1.51], "O69": [0.01, 8.58, 5.16], "O82": [9.15, -1.05, 2.79], "O83": [6.79, 5.33, 3.72], "O84": [2.64, 5.9, 2.73], "O85": [6.45, 5.3, 0.11], "O87": [1.17, 5.89, 4.94], "O89": [4.9, 7.04, 2.34], "O94": [6.28, 9.12, 3.55], "O100": [9.77, 5.49, 3.15], "O104": [7.77, 10.4, 5.36], "Li105": [8.14, 6.55, 3.21]}}]}